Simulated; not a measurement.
{"formula": "LuFePoO6", "space_group": "P-31c", "property": "magnetic ground state among collinear orders", "method": {"name": "r²SCAN+U (U = 2.5 eV on Fe)", "program": "dft", "known_error": "On oxides and halides with a U in our tests, it told rightly whether a magnet has a net moment or is an antiferromagnet in 158 of 184, missed measured ordered moments by 0.3 μB on average, and gave an order to 10 of 11 that really have none."}, "notes": ["The moments are spins alone, and a site's is that within a sphere whose radius is about 0.4 of its atom's shortest bond.", "The values with spin–orbit coupling rest on a further run, with no atom moved and the spins started along c. All the others leave it out.", "Nearly all the compounds of Po from which the hull is built are copies of like elements' compounds, so a missing competing phase is likelier than usual.", "In our tests on oxides, the gap in r²SCAN with a U missed measured ones by 0.5 eV on average, and was about as often too wide as too narrow."], "caution": "Some of these results are doubtful; see the notes after them.", "structure": {"cell": {"a": 5.266, "c": 9.554}, "sites": [["Lu", "2b", 0, 0, 0], ["Fe", "2c", "1/3", "2/3", 0.25], ["Po", "2d", "2/3", "1/3", 0.25], ["O", "12i", -0.0021, 0.3506, 0.6342]], "relaxed_in": "r²SCAN+U (U = 2.5 eV on Fe)", "starting_structure": "a guess, made by putting other elements into another crystal's structure, with its cell estimated from like compounds, by learned potentials and a fit to DFT's volumes"}, "values": {"magnetic_order": "antiferromagnetic", "kind_of_order_is_decided_in_this_method": true, "net_moment_μB_per_formula_unit": 0.0, "site_moments_μB": {"Fe": [4.02, -4.02], "O": [0.09, -0.09]}, "with_spin_orbit": {"sizes_of_spin_moments_μB": {"Fe": 4.02}}, "without_it_on_the_same_k_points": {"sizes_of_spin_moments_μB": {"Fe": 4.02}}, "list_of_orders": [{"order": "the ground state's order (spins opposed in 2/3 of the Fe–Fe pairs at 5.27 Å and 1/3 at 5.66 Å)", "energy_meV_per_magnetic_atom": -1.5}, {"order": "spins opposed in none of the Fe–Fe pairs at 5.27 Å and all at 5.66 Å", "energy_meV_per_magnetic_atom": -1.1}, {"order": "spins opposed in 2/3 of the Fe–Fe pairs at 5.27 Å and half at 5.66 Å", "energy_meV_per_magnetic_atom": -0.8}, {"order": "spins opposed in none of the Fe–Fe pairs at 5.27 Å and half at 5.66 Å", "energy_meV_per_magnetic_atom": -0.5}, {"order": "parallel spins", "energy_meV_per_magnetic_atom": 0}]}, "ground_state": {"method": "r²SCAN+U", "program": "dft", "energy_above_hull_meV_per_atom": 70}, "notes_on_the_results": {"notes": ["By their coarse meshes of k-points, the list's energies can be several meV off.", "Spins are opposed in 2/3 of the Fe–Fe pairs at 5.27 Å and in 1/3 at 5.66 Å. The spins form (100) layers 1.5 to 3.0 Å apart, two up and two down.", "This is the lowest state found from seven collinear starts. The list's distances and energies, per Fe, are from rougher runs with fewer k-points, on the structure relaxed from parallel spins. With the full k-points, and relaxed only where that promised a gain, this state lies 1.5 meV per Fe below parallel spins. Relaxing this order promised next to no gain, so its structure is the one to which the parallel start relaxed. The list leaves out further states, from −0.2 up."]}}